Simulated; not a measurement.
{"series": "Responses to fields and strains: Hf0.5Zr0.5O2 with n Si on cation sites, in a cell of 32 formula units, as a (001) film at -2% strain", "what_changes": "the number n", "about": "These values are gathered from the members' own records, and the series may have further members that aren't given here. A pair of members is compared in the methods that have both. The methods disagree on it if two put it in opposite orders, each by more than any stated margin, and it's otherwise too close to tell if one is within that margin. Signs are counted likewise. A percentage is null where the mean size is within the margin. Agreement between methods doesn't show that they're right.", "quantities": [{"quantity": "the polar phase's static permittivity normal to the film", "methods_and_checks": ["DFT, for one domain at 0 K, from structures that the learned potential PET-MAD proposed. Each functional has its own relaxations. Against measurements, the static permittivity of stress-free cells in r²SCAN+rVV10 had errors of −31 to +145% (8 values) in HfO2 and its alloys and −11 to +27% (6 values) in ZrO2 and its alloys."], "members": [{"member": "n = 0 (Hf16Zr16O64)", "r²SCAN+rVV10": 22.9, "r²SCAN": 23.4, "PBEsol": 23.7, "LDA": 22.4}, {"member": "n = 2 (Hf15Zr15Si2O64)", "r²SCAN+rVV10": 28.7, "r²SCAN": 29.0, "PBEsol": 31.3, "LDA": 28.8}], "agreement": {"margin": 0.3, "all methods": {"on_each_member's_sign": {"agree": 2, "disagree": 0}, "on_each_pair's_order": {"agree": 1, "disagree": 0}}, "r²SCAN against r²SCAN+rVV10": {"on_each_member's_sign": {"agree": 2, "disagree": 0}, "on_each_pair's_order": {"agree": 1, "disagree": 0}, "mean_difference": 0.4, "mean_absolute_difference_as_percent_of_the_mean_size": 1.6, "mean_absolute_difference_in_changes_between_members_as_percent_of_their_mean_size": 3.4}, "PBEsol against r²SCAN+rVV10": {"on_each_member's_sign": {"agree": 2, "disagree": 0}, "on_each_pair's_order": {"agree": 1, "disagree": 0}, "mean_difference": 1.7, "mean_absolute_difference_as_percent_of_the_mean_size": 6.6, "mean_absolute_difference_in_changes_between_members_as_percent_of_their_mean_size": 31.0}, "LDA against r²SCAN+rVV10": {"on_each_member's_sign": {"agree": 2, "disagree": 0}, "on_each_pair's_order": {"agree": 1, "disagree": 0}, "mean_difference": -0.2, "mean_absolute_difference_as_percent_of_the_mean_size": 1.2, "mean_absolute_difference_in_changes_between_members_as_percent_of_their_mean_size": 10.3}}}, {"quantity": "the polar phase's e33, in C/m²", "methods_and_checks": ["DFT, for one domain at 0 K, from structures that the learned potential PET-MAD proposed. Each functional has its own relaxations. Signs are for an axis along the polarisation, as counted from the fluorite structure. This quantity wasn't checked against measurements in HfO2 or ZrO2."], "members": [{"member": "n = 0 (Hf16Zr16O64)", "r²SCAN+rVV10": -0.9, "r²SCAN": -0.71, "PBEsol": -0.82, "LDA": -1.05}, {"member": "n = 2 (Hf15Zr15Si2O64)", "r²SCAN+rVV10": -1.21, "r²SCAN": -1.14, "PBEsol": -1.41, "LDA": -1.49}], "agreement": {"margin": 0.015, "all methods": {"on_each_member's_sign": {"agree": 2, "disagree": 0}, "on_each_pair's_order": {"agree": 1, "disagree": 0}}, "r²SCAN against r²SCAN+rVV10": {"on_each_member's_sign": {"agree": 2, "disagree": 0}, "on_each_pair's_order": {"agree": 1, "disagree": 0}, "mean_difference": 0.13, "mean_absolute_difference_as_percent_of_the_mean_size": 12.3, "mean_absolute_difference_in_changes_between_members_as_percent_of_their_mean_size": 38.7}, "PBEsol against r²SCAN+rVV10": {"on_each_member's_sign": {"agree": 2, "disagree": 0}, "on_each_pair's_order": {"agree": 1, "disagree": 0}, "mean_difference": -0.06, "mean_absolute_difference_as_percent_of_the_mean_size": 13.3, "mean_absolute_difference_in_changes_between_members_as_percent_of_their_mean_size": 90.3}, "LDA against r²SCAN+rVV10": {"on_each_member's_sign": {"agree": 2, "disagree": 0}, "on_each_pair's_order": {"agree": 1, "disagree": 0}, "mean_difference": -0.215, "mean_absolute_difference_as_percent_of_the_mean_size": 20.4, "mean_absolute_difference_in_changes_between_members_as_percent_of_their_mean_size": 41.9}}}, {"quantity": "the polar phase's d33 with its plane clamped, in pm/V", "methods_and_checks": ["DFT, for one domain at 0 K, from structures that the learned potential PET-MAD proposed. Each functional has its own relaxations. Signs are for an axis along the polarisation, as counted from the fluorite structure. This quantity wasn't checked against measurements in HfO2 or ZrO2."], "members": [{"member": "n = 0 (Hf16Zr16O64)", "r²SCAN+rVV10": -2.13, "r²SCAN": -1.66, "PBEsol": -2.01, "LDA": -2.47}, {"member": "n = 2 (Hf15Zr15Si2O64)", "note": "Its own record lists a doubt. The polar phase's softest strain has a modulus of 47 GPa in r²SCAN+rVV10, 43 GPa in r²SCAN, 70 GPa in PBEsol and 85 GPa in LDA, so the constants d that involve it are uncertain.", "r²SCAN+rVV10": -3.37, "r²SCAN": -3.07, "PBEsol": -3.55, "LDA": -3.52}], "agreement": {"margin": 0.05, "all methods": {"on_each_member's_sign": {"agree": 2, "disagree": 0}, "on_each_pair's_order": {"agree": 1, "disagree": 0}}, "r²SCAN against r²SCAN+rVV10": {"on_each_member's_sign": {"agree": 2, "disagree": 0}, "on_each_pair's_order": {"agree": 1, "disagree": 0}, "mean_difference": 0.385, "mean_absolute_difference_as_percent_of_the_mean_size": 14.0, "mean_absolute_difference_in_changes_between_members_as_percent_of_their_mean_size": 13.7}, "PBEsol against r²SCAN+rVV10": {"on_each_member's_sign": {"agree": 2, "disagree": 0}, "on_each_pair's_order": {"agree": 1, "disagree": 0}, "mean_difference": -0.03, "mean_absolute_difference_as_percent_of_the_mean_size": 5.5, "mean_absolute_difference_in_changes_between_members_as_percent_of_their_mean_size": 24.2}, "LDA against r²SCAN+rVV10": {"on_each_member's_sign": {"agree": 2, "disagree": 0}, "on_each_pair's_order": {"agree": 1, "disagree": 0}, "mean_difference": -0.245, "mean_absolute_difference_as_percent_of_the_mean_size": 8.9, "mean_absolute_difference_in_changes_between_members_as_percent_of_their_mean_size": 15.3}}}, {"quantity": "the tetragonal phase's static permittivity normal to the film, with its fourfold axis along the film's normal", "methods_and_checks": ["DFT, for one domain at 0 K, from structures that the learned potential PET-MAD proposed. Each functional has its own relaxations. Against measurements, the static permittivity of stress-free cells in r²SCAN+rVV10 had errors of −31 to +145% (8 values) in HfO2 and its alloys and −11 to +27% (6 values) in ZrO2 and its alloys."], "members": [{"member": "n = 0 (Hf16Zr16O64)", "r²SCAN+rVV10": 17.3, "r²SCAN": 17.2, "PBEsol": 18.5, "LDA": 18.8}, {"member": "n = 2 (Hf15Zr15Si2O64)", "note": "In every method the tetragonal cell has distorted with the cell's own period, and only 27 to 43% of the Hf and Zr that could have eight bonds keep them. That can halve its permittivity.", "r²SCAN+rVV10": 20.0, "r²SCAN": 20.6, "PBEsol": 20.9, "LDA": 20.2}], "agreement": {"margin": 0.2, "all methods": {"on_each_member's_sign": {"agree": 2, "disagree": 0}, "on_each_pair's_order": {"agree": 1, "disagree": 0}}, "r²SCAN against r²SCAN+rVV10": {"on_each_member's_sign": {"agree": 2, "disagree": 0}, "on_each_pair's_order": {"agree": 1, "disagree": 0}, "mean_difference": 0.25, "mean_absolute_difference_as_percent_of_the_mean_size": 1.9, "mean_absolute_difference_in_changes_between_members_as_percent_of_their_mean_size": 25.9}, "PBEsol against r²SCAN+rVV10": {"on_each_member's_sign": {"agree": 2, "disagree": 0}, "on_each_pair's_order": {"agree": 1, "disagree": 0}, "mean_difference": 1.05, "mean_absolute_difference_as_percent_of_the_mean_size": 5.6, "mean_absolute_difference_in_changes_between_members_as_percent_of_their_mean_size": 11.1}, "LDA against r²SCAN+rVV10": {"on_each_member's_sign": {"agree": 2, "disagree": 0}, "on_each_pair's_order": {"agree": 1, "disagree": 0}, "mean_difference": 0.85, "mean_absolute_difference_as_percent_of_the_mean_size": 4.6, "mean_absolute_difference_in_changes_between_members_as_percent_of_their_mean_size": 48.1}}}, {"quantity": "the monoclinic phase's static permittivity normal to the film, with its long axis (when stress-free) along the film's normal and its twofold axis in the film's plane", "methods_and_checks": ["DFT, for one domain at 0 K, from structures that the learned potential PET-MAD proposed. Each functional has its own relaxations. Against measurements, the static permittivity of stress-free cells in r²SCAN+rVV10 had errors of −31 to +145% (8 values) in HfO2 and its alloys and −11 to +27% (6 values) in ZrO2 and its alloys."], "members": [{"member": "n = 0 (Hf16Zr16O64)", "r²SCAN+rVV10": 15.1, "r²SCAN": 15.4, "PBEsol": 15.6, "LDA": 14.9}, {"member": "n = 2 (Hf15Zr15Si2O64)", "note": "In every method the monoclinic cell lies 30 to 33% of the way from the pure phase to the tetragonal phase, so its permittivity can be far from an undistorted one's.", "r²SCAN+rVV10": 17.3, "r²SCAN": 17.4, "PBEsol": 17.8, "LDA": 16.8}], "agreement": {"margin": 0.2, "all methods": {"on_each_member's_sign": {"agree": 2, "disagree": 0}, "on_each_pair's_order": {"agree": 1, "disagree": 0}}, "r²SCAN against r²SCAN+rVV10": {"on_each_member's_sign": {"agree": 2, "disagree": 0}, "on_each_pair's_order": {"agree": 1, "disagree": 0}, "mean_difference": 0.2, "mean_absolute_difference_as_percent_of_the_mean_size": 1.2, "mean_absolute_difference_in_changes_between_members_as_percent_of_their_mean_size": 9.1}, "PBEsol against r²SCAN+rVV10": {"on_each_member's_sign": {"agree": 2, "disagree": 0}, "on_each_pair's_order": {"agree": 1, "disagree": 0}, "mean_difference": 0.5, "mean_absolute_difference_as_percent_of_the_mean_size": 3.1, "mean_absolute_difference_in_changes_between_members_as_percent_of_their_mean_size": 0.0}, "LDA against r²SCAN+rVV10": {"on_each_member's_sign": {"agree": 2, "disagree": 0}, "on_each_pair's_order": {"agree": 1, "disagree": 0}, "mean_difference": -0.35, "mean_absolute_difference_as_percent_of_the_mean_size": 2.2, "mean_absolute_difference_in_changes_between_members_as_percent_of_their_mean_size": 13.6}}}]}